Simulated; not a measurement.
{"formula": "Zn2AlO2N", "space_group": "Cmc2_1", "property": "point defect", "of": {"defect": "O on N's site"}, "method": {"name": "DD-RSH-CAM supercell at one k-point, with the atoms held where r²SCAN left them after a search in PBEsol, and corrected for its size", "program": "VASP 6.6.1, with our DFT code for the band gap and the permittivities, and pydefect 0.10.1 for the correction", "known_error": "This sort of defect wasn't checked systematically, but donors' levels deeper than 0.1 eV were 0.4 eV from measured ones on average, and anion vacancies' 0.2 eV."}, "notes": ["Charges from +1 to −1 were calculated, in a supercell of 72 atoms whose images lie 9.5 Å apart. There, at one mean-value k-point, away from Γ, VASP relaxed eleven defect structures with PBEsol, and then, with r²SCAN, the best at each charge that the defect held. A relaxation stops, often at its first step in the second functional, once it is predicted to gain under 4 meV more in the first or 8 meV in the second, and that gain is counted. One that runs out of steps may have up to 50 meV left. The size correction (after Kumagai and Oba) uses a static permittivity of 8.0 to 10.1 by axis.", "Only the nearest neighbours are listed, so longer bonds may be left out.", "The remaining notes are on the crystal's structure and ground state.", "The gap of an oxide of Zn, Cd, In or tetravalent Sn in r²SCAN is often half the real one."], "caution": "Some of these results are doubtful; see the notes after them.", "structure": {"cell": {"a": 9.463, "b": 5.531, "c": 5.169}, "sites": [["Zn", "8b", 0.1594, 0.1751, 0], ["Al", "4a", 0, 0.3406, 0.4963], ["O", "8b", 0.1551, 0.1761, 0.6045], ["N", "4a", 0, 0.3548, 0.1405]], "relaxed_in": "r²SCAN", "starting_structure": "a calculated one from the Alexandria database"}, "values": {"host_band_gap_eV": 4.41, "stable_charges": [1, 0], "transition_levels": [{"charges": "+1/0", "above_valence_band_eV": 4.36, "below_conduction_band_eV": 0.05, "kind": "shallow donor"}]}, "ground_state": {"method": "r²SCAN", "program": "our DFT code", "energy_above_hull_meV_per_atom": 10, "magnetic_order": "none"}, "notes_on_the_results": {"notes": ["VASP then ran DD-RSH-CAM on two of the defect's structures and on the perfect cell, with the atoms held. Those are the states that were stable in r²SCAN or might become so, and the hybrid hasn't tested any other charge. The valence-band top is the perfect cell's highest level, moved by r²SCAN's step from its k-point to the true top, and the gap of 4.4 eV is DD-RSH-CAM's by our DFT code. DD-RSH-CAM's share of exact exchange falls from 100% at short range to 24% at long range, which is the inverse of the crystal's electronic permittivity, and is half way between at 0.3 Å.", "As the Fermi level rises through the gap, the defect's charge goes from +1 to 0. (+1/0) is shallow: no deeper state of its electron was found, and a hydrogen-like model with a calculated band mass of 0.28 free-electron masses binds it by roughly 0.049 eV. No negative state was found to be stable in the gap.", "Counting from the valence-band top, the study from r²SCAN's energies, in HSE06's gap of 3.3 eV, has (+1/0) shallow, about 0.049 eV from the conduction-band bottom by a hydrogen-like model.", "At a charge of +1, it has 2 Al at 1.85 Å and 2 Zn at 2.08 Å, where N had 2 Al at 1.84 Å and 2 Zn at 1.95 Å.", "In DD-RSH-CAM some of the charge is in a band at a charge of 0, so that state is left out.", "At a charge of −1 the extra electrons spread widely from each of the search's usual starting structures that settled in PBEsol, whose conduction band lies too low. So four distorted starting structures were relaxed again at a k-point where that band lies 1.16 eV higher. The lowest structure that kept those electrons localised was relaxed in r²SCAN at the usual k-point, but gave no such state there. A DX centre isn't ruled out.", "These further numbers aren't settled. A state at a charge of 0 isn't counted, since some of the charge is in a band. If it is counted, then by DD-RSH-CAM's own states, at +1 and 0, (+1/0) lies 0.00 eV inside the conduction band. The energy of so spread an electron depends on the cell. At its one k-point, the perfect crystal's lowest empty level lies 0.87 eV above the conduction-band bottom, and the electron gains up to 0.46 eV by exchange with itself.", "A shallow level's depth isn't the hybrid's own, since the model takes its mass and permittivity from the study in r²SCAN. In our tests on nine oxides of Zn, Cd or main-group metals, DD-RSH-CAM's gap was always wider than the measured one, by 0.7 eV on average. So this gap may be too wide, and levels may lie nearer one edge or both than is given."]}, "run_times": {"this_property": ["Our DFT code, r²SCAN DFPT permittivity and Born charges with their ground state (12 atoms, 120 k-points, further k-points of its own for the field's response): 18 s on 16 vCPUs (AMD EPYC).", "Our DFT code, RPA@r²SCAN dielectric matrix at one q-point with its ground state (12 atoms, 4 k-points, 1,214 empty bands, 150 eV screening cutoff): 14 s on 16 vCPUs (AMD EPYC).", "Our DFT code, DD-RSH-CAM single point (12 atoms, 105 k-points): 27 s on 16 vCPUs (AMD EPYC).", "Our DFT code, DD-RSH-CAM's screened stand-in single point with band energies (12 atoms, 105 k-points, bands at 4 k-points): 1.7 min on 16 vCPUs (AMD EPYC).", "Our DFT code, r²SCAN single point (12 atoms, 72 k-points): 8 s on 4 vCPUs (AMD EPYC).", "Our DFT code, HSE06 single point with band energies (12 atoms, 105 k-points, bands at 4 k-points): 80 s on 16 vCPUs (AMD EPYC).", "Our DFT code, r²SCAN single point with band energies (12 atoms, 126 k-points, bands at 4 k-points): 25 s on 4 vCPUs (Intel Xeon Platinum 8259CL).", "Our DFT code, r²SCAN DFPT Γ-point phonons, permittivity and Born charges with their ground state (12 atoms, 120 k-points, further k-points of its own for the field's response): 38 s on 16 vCPUs (AMD EPYC).", "pydefect, finite-size charge corrections, 12 runs: 2 to 3 s each on 4 vCPUs, summing to 26 s.", "Its runs, timed or not, include those on the perfect crystal, and the semilocal search for the defect's structures."]}}